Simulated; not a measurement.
{"formula": "Hf6MnSe2", "space_group": "P-62m", "property": "relaxed structure and formation energy", "method": {"name": "r²SCAN", "program": "dft", "known_error": "On magnetic metals in our tests, it missed measured formation enthalpies by 0.08 eV per atom and volumes by 2% on average. Its competing phases and elements may have used any of our builds. Put on one zero, their energies agreed within 0.13 meV per atom in nine of ten, but about one magnetic run in fifty ended in another state."}, "notes": ["A learned potential took the relaxation's first steps, and DFT finished it. No distortion of lower symmetry was looked for, except any that an order of spins or orbitals brings, so the crystal may be unstable against one.", "The values with spin–orbit coupling rest on a further run, with no atom moved and the spins started along c. All the others leave it out.", "The hull is built from a list of measured and predicted phases of these elements, in the same method. Most of those were relaxed by a learned potential and then loosely by DFT, which in a few left the potential's cell as it was.", "In our tests the cohesive energies of 22 transition metals missed by 0.4 eV per atom on average, and a compound carries its elements' errors in proportion.", "The states at the Fermi level are averaged over about 0.1 eV.", "A label such as Hf1 counts that element's sites, in the structure's order.", "The formation energy is relative to hcp Hf, antiferromagnetic δ-Mn (lower in r²SCAN than its usual form) and trigonal Se.", "Our list of phases has no other structure of this formula, so none was compared.", "r²SCAN can give a metal moments that are too large, or that the real one lacks, and can choose the wrong order."], "structure": {"cell": {"a": 7.443, "c": 3.545}, "sites": [["Hf", "3f", 0.4117, 0, 0], ["Hf", "3g", 0.753, 0, 0.5], ["Mn", "1a", 0, 0, 0], ["Se", "2d", "1/3", "2/3", 0.5]], "relaxed_in": "r²SCAN", "before_relaxation": {"source": "a calculated one from the Open Quantum Materials Database", "space_group": "P-62m", "cell": {"a": 7.559, "c": 3.434}, "sites": [["Hf", "3f", 0.4068, 0, 0], ["Hf", "3g", 0.7507, 0, 0.5], ["Mn", "1a", 0, 0, 0], ["Se", "2d", "1/3", "2/3", 0.5]]}}, "values": {"formation_energy_eV_per_atom": -0.542, "energy_above_hull_meV_per_atom": 111, "cohesive_energy_eV_per_atom": 5.7, "band_gap_eV": 0.0, "states_at_fermi_level_per_eV_per_atom": 0.52, "unenhanced_sommerfeld_coefficient_mJ_per_K2_per_mol_of_atoms": 1.22, "density_g_per_cm3": 12.54, "volume_Å3_per_atom": 18.89, "magnetic_order": "ferromagnetic", "kind_of_order_is_decided_in_this_method": true, "net_moment_μB_per_formula_unit": 2.1, "formation_energy_with_spin_orbit_eV_per_atom": -0.543, "band_gap_with_spin_orbit_eV": 0.0, "states_at_fermi_level_with_spin_orbit_per_eV_per_atom": 0.53, "dimensions_of_bonding": 3, "is_polar": false, "nearest_neighbours_Å": {"Hf–Mn": 2.55, "Hf–Se": 2.86}, "neighbours": {"Hf1": "4 Se at 2.86 Å, 1 Mn at 3.06 Å and 8 Hf (2 at 3.10, 4 at 3.21 and 2 at 3.54 Å)", "Hf2": "2 Mn at 2.55 Å (88° apart), 2 Se at 2.86 Å and 10 Hf at 3.10 to 3.54 Å", "Mn": "9 Hf (6 at 2.55 and 3 at 3.06 Å)", "Se": "9 Hf at 2.86 Å"}, "shortest_distances_of_other_pairs_Å": {"Mn–Mn": 3.54}, "lowest_mixture_of_other_formulas": [{"formula": "Hf2Se", "space_group": "P6_3/mmc", "share_of_atoms": 0.667, "formation_energy_eV_per_atom": -0.932, "structure_is_from": "the Materials Project"}, {"formula": "HfMn2", "space_group": "P6_3/mmc", "share_of_atoms": 0.167, "formation_energy_eV_per_atom": -0.192, "structure_is_from": "the Materials Project"}, {"formula": "Hf", "share_of_atoms": 0.167}], "energy_above_that_mixture_meV_per_atom": 111}, "notes_on_the_results": {"notes": ["Through its 4 Se, Hf1 shares edges with 8 Hf, and corners with 16 Hf (Hf–Se–Hf 68 to 142°). Through its 2 Se, Hf2 shares edges with 2 Hf, and corners with 12 Hf (Hf–Se–Hf 68 to 142°). That count leaves out Mn."]}, "run_times": {"relaxation_and_ground_state": ["The learned potential PET-OMat, first guess at the structure, which DFT may not use (9 atoms): 12 s on 4 vCPUs (Intel Xeon).", "r²SCAN single point, 13 runs (9 atoms): from 10 s (63 k-points, spin-polarised) to 39 s (672 k-points, spin-polarised) on 4 vCPUs (AMD EPYC), summing to 4.8 min.", "r²SCAN single point, 9 runs (spin-polarised): from 48 s (18 atoms, 150 k-points, light settings) to 5.7 min (36 atoms, 144 k-points, light settings) on 16 vCPUs, summing to 17 min.", "r²SCAN relaxation, 2 runs (spin-polarised): 44 s (9 atoms, 275 k-points, 6 steps) and 2.4 min (18 atoms, 336 k-points, 4 steps) on 16 vCPUs (Intel Xeon).", "r²SCAN single point (18 atoms, 264 k-points, spin-polarised): 4.5 min on 32 vCPUs (AMD EPYC).", "r²SCAN relaxation (18 atoms, 264 k-points, spin-polarised, 5 steps): 12 min on 32 vCPUs (AMD EPYC).", "r²SCAN single point with band energies (9 atoms, 672 k-points, bands at 140 k-points, spin-polarised): 2.1 min on 16 vCPUs (Intel Xeon).", "r²SCAN single point with density of states (9 atoms, 128 k-points, 1,024-point k-mesh for the density of states, spin-polarised): 23 s on 16 vCPUs (Intel Xeon).", "r²SCAN+SOC single point with density of states (9 atoms, 128 k-points, 1,024-point k-mesh for the density of states): 85 s on 16 vCPUs (Intel Xeon).", "Together these used 15 vCPU-hours."]}}